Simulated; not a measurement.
{"formula": "Y3CBi", "space_group": "Cmcm", "property": "a calculation that gave no result", "of": {"calculation": "magnetocrystalline anisotropy", "settings": {"functional": "r2SCAN", "self-consistent": false}}, "method": {"name": "magnetocrystalline anisotropy, for the crystal as relaxed in r²SCAN", "program": "dft"}, "notes": ["The remaining notes are on the crystal's structure and ground state.", "r²SCAN can give a metal moments that are too large, or that the real one lacks, and can choose the wrong order."], "caution": "The crystal's structure or ground state is in some doubt; see the notes after the results.", "structure": {"cell": {"a": 3.886, "b": 12.866, "c": 9.738}, "sites": [["Y", "4c", 0, 0.0472, 0.25], ["Y", "8f", 0, 0.3792, 0.0468], ["C", "4a", 0, 0, 0], ["Bi", "4c", 0, 0.7484, 0.25]], "relaxed_in": "r²SCAN", "starting_structure": "a calculated one from the Open Quantum Materials Database"}, "ground_state": {"method": "r²SCAN", "program": "dft", "energy_above_hull_meV_per_atom": 0, "magnetic_order": "ferromagnetic", "kind_of_order_is_decided_in_this_method": false}, "notes_on_the_results": {"notes": ["The anisotropy is not settled, since the spins' response to spin–orbit coupling could not be solved.", "The remaining notes are on the crystal's structure and ground state.", "The magnetic order is undecided, since no order with opposed spins was tried."]}, "run_times": {"this_calculation": ["r²SCAN single point with force-theorem magnetic anisotropy, stopped by an error (10 atoms, 192 k-points, spin-polarised): 60 s on 16 vCPUs (AMD EPYC)."]}}